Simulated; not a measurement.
{"series": "infrared bands: recombinative desorption, as the site changes (reaction: Cl* + H* → HCl(g); crystal: Si; face: (001)-2×1; cover of the other sites: none; site's atoms: Ge and Ge)", "what_changes": "the site", "about": "These values are gathered from the members' own records, and the series may have further members that aren't given here. A pair of members is compared in the methods that have both. The methods disagree on it if two put it in opposite orders, each by more than any stated margin, and it's otherwise too close to tell if one is within that margin. Signs are counted likewise. A percentage is null where the mean size is within the margin. Agreement between methods doesn't show that they're right.", "quantities": [{"quantity": "the harmonic wavenumber of the mean A–H stretch of AH, before the step, in cm⁻¹", "methods_and_checks": ["Plane-wave PAW DFT on slabs in VASP 6.6.1, with each method's force constants at its own minimum, for the atoms around the named group alone. In the quantity's name, M stands for an added group's central atom, A for one of the face's own atoms other than C, N, O or a chalcogen, and Hal for a halogen. A mean is over r²SCAN+rVV10's modes of that motion, by our code's assignment, whatever their phase or intensity, so neither it nor a highest mode need be where a member's band peaks. The other methods' modes are matched to those. Anharmonicity, which these values lack, lowers a stretch of H by about 4%, or more if it's hydrogen-bonded. Against 31 measured bands of groups on semiconductors, r²SCAN+rVV10's wavenumbers (with anharmonicity for stretches of H, and otherwise harmonic) are a median 0.6% off, or 12 cm⁻¹, with 12 too high. 30 are within 6%, and the worst is 7% off. Of 23 differences of 20 cm⁻¹ or more between like bands, 23 have the right sign, and their median error is 30%. That passed our marks, which were a median of 2.5%, nine in ten within 6%, four signs in five, and differences to 50%."], "members": [{"member": "at neighbouring atoms of two dimers in one row (Ge–Cl and Ge–H)", "note": "Here it's the mean Ge–H stretch of GeH on three Si.", "r²SCAN+rVV10": 2107.0, "rev-vdW-DF2": 2012.0, "PBEsol": 2038.0}, {"member": "at the two atoms of one dimer (Ge–Cl and Ge–H)", "note": "Here it's the mean Ge–H stretch of GeH on Ge and two Si.", "r²SCAN+rVV10": 2097.0, "rev-vdW-DF2": 1999.0, "PBEsol": 2029.0}], "agreement": {"margin": 10.0, "all methods": {"on_each_member's_sign": {"agree": 2, "disagree": 0}, "on_each_pair's_order": {"agree": 0, "disagree": 0, "too_close_to_tell": 1}}, "rev-vdW-DF2 against r²SCAN+rVV10": {"on_each_member's_sign": {"agree": 2, "disagree": 0}, "on_each_pair's_order": {"agree": 0, "disagree": 0, "too_close_to_tell": 1}, "mean_difference": -96.5, "mean_absolute_difference_as_percent_of_the_mean_size": 4.6, "mean_absolute_difference_in_changes_between_members_as_percent_of_their_mean_size": null}, "PBEsol against r²SCAN+rVV10": {"on_each_member's_sign": {"agree": 2, "disagree": 0}, "on_each_pair's_order": {"agree": 0, "disagree": 0, "too_close_to_tell": 1}, "mean_difference": -68.5, "mean_absolute_difference_as_percent_of_the_mean_size": 3.3, "mean_absolute_difference_in_changes_between_members_as_percent_of_their_mean_size": null}}}, {"quantity": "the harmonic wavenumber of the highest heavy-atom stretch of Hal on A, before the step, in cm⁻¹", "methods_and_checks": ["Plane-wave PAW DFT on slabs in VASP 6.6.1, with each method's force constants at its own minimum, for the atoms around the named group alone. In the quantity's name, M stands for an added group's central atom, A for one of the face's own atoms other than C, N, O or a chalcogen, and Hal for a halogen. A mean is over r²SCAN+rVV10's modes of that motion, by our code's assignment, whatever their phase or intensity, so neither it nor a highest mode need be where a member's band peaks. The other methods' modes are matched to those. Anharmonicity, which these values lack, lowers a stretch of H by about 4%, or more if it's hydrogen-bonded. Against 31 measured bands of groups on semiconductors, r²SCAN+rVV10's wavenumbers (with anharmonicity for stretches of H, and otherwise harmonic) are a median 0.6% off, or 12 cm⁻¹, with 12 too high. 30 are within 6%, and the worst is 7% off. Of 23 differences of 20 cm⁻¹ or more between like bands, 23 have the right sign, and their median error is 30%. That passed our marks, which were a median of 2.5%, nine in ten within 6%, four signs in five, and differences to 50%."], "members": [{"member": "at neighbouring atoms of two dimers in one row (Ge–Cl and Ge–H)", "note": "Here it's the highest heavy-atom stretch of Cl on Ge.", "r²SCAN+rVV10": 371.0, "rev-vdW-DF2": 350.0, "PBEsol": 364.0}, {"member": "at the two atoms of one dimer (Ge–Cl and Ge–H)", "note": "Here it's the highest heavy-atom stretch of Cl on Ge.", "r²SCAN+rVV10": 383.0, "rev-vdW-DF2": 362.0, "PBEsol": 373.0}], "agreement": {"margin": 10.0, "all methods": {"on_each_member's_sign": {"agree": 2, "disagree": 0}, "on_each_pair's_order": {"agree": 0, "disagree": 0, "too_close_to_tell": 1}}, "rev-vdW-DF2 against r²SCAN+rVV10": {"on_each_member's_sign": {"agree": 2, "disagree": 0}, "on_each_pair's_order": {"agree": 1, "disagree": 0}, "mean_difference": -21.0, "mean_absolute_difference_as_percent_of_the_mean_size": 5.6, "mean_absolute_difference_in_changes_between_members_as_percent_of_their_mean_size": 0.0}, "PBEsol against r²SCAN+rVV10": {"on_each_member's_sign": {"agree": 2, "disagree": 0}, "on_each_pair's_order": {"agree": 0, "disagree": 0, "too_close_to_tell": 1}, "mean_difference": -8.5, "mean_absolute_difference_as_percent_of_the_mean_size": 2.3, "mean_absolute_difference_in_changes_between_members_as_percent_of_their_mean_size": 25.0}}}]}